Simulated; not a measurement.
{"film": "amorphous InGaZnO₄ of low density (5.24 g/cm³)", "defect": "none", "method": "Plane-wave PAW DFT in VASP 6.6.1, with the potentials In_d, Ga_d_GW, Zn, O and H, at 450 eV, in a periodic amorphous cell of about 72 metal atoms, made self-consistent at the one k-point (¼, ¼, ¼). Each run begins with a rough one in PBEsol, which in a charged cell gives a BRMIX warning, as it starts from neutral atoms. Every run is a single point at a structure that r²SCAN relaxed in our DFT code, in a cell that a learned potential had quenched. The O K edge is the absorption of X-rays by one O's 1s electron, in the dipole approximation, as the mean of three polarisations. The cell is made self-consistent, without spin, with a whole 1s electron or half of one taken from that O and from the cell, in the meta-GGA r²SCAN or LAK. With that density held, the empty levels are found at four special k-points. A line's energy is its level, plus the cost in total energy of the whole hole in the same functional, plus one constant for each method, which puts crystalline ZnO's highest peak at 537.6 eV, the median of seven published spectra, which span 1.1 eV. Lines are Gaussians, 1 eV wide at half height, and there are no vibrations or excitations of a second electron. Everything is for 528 to 548 eV. The edge is where the cross-section first reaches 0.25 Mb, the mean energy is weighted by it, and a peak is a maximum that stands out by 3% of the highest. An initial-state shift is the depth of r²SCAN's 1s level with no hole, less the mean in the perfect cell. The O were drawn at random. In, Ga and Zn count as bonded to O within 2.65, 2.35 and 2.5 Å, and to H within 2.45, 2.2 and 2.25, and H to O within 1.3.", "film's_making": "The film is modelled by 8 cubic, periodic and stoichiometric cells of 168 atoms, with no surface and no hydrogen of their own. A learned potential cooled each from a melt, at 10 K/ps from 1,900 to 700 K, in a swollen box that it then released, which left it less dense, with wider voids. r²SCAN relaxed the cells to zero pressure, though a cube keeps a shear stress of about 1 GPa, and aged them: it put a vacancy (neutral, and +2) or a proton at each O, or a hydride beside each metal atom, relaxed, undid that and relaxed again, and kept any form that was over 0.04 eV lower with no O–O or metal–metal bond. A wider search can still find lower ones. A sputtered or ALD film isn't made so, and its structure may differ.", "known_errors": "At three sites in r²SCAN with a whole hole, a 3×3×3 mesh in place of the four k-points changed the cross-section by 1% on average, and moved the edge and peaks by at most 0.1 eV, though a faint peak can come or go. No larger cell was tried, and no second code has repeated a spectrum.", "lab_check": "Six measured peaks of crystalline β-Ga₂O₃, In₂O₃ and Mg(OH)₂ were compared with our nearest ones. On the scale that we had fixed beforehand, from the highest peaks of ZnO and MgO, r²SCAN's with a whole hole were 1.0 eV off on average, or 30% of the peaks' spacing, which misses our bar of 15%. That matched different peaks of MgO, so after seeing the spectra we set the scale here on ZnO alone. On it the miss is 0.5 eV (15%) with a whole hole in either functional, which is no fresh test. Half a hole does as well on the oxides, but gives no separate first peak in the hydroxide. The heights weren't checked, and we found no measured spectrum of a film like these or of a defect.", "series": "O K edges: perfect cells of amorphous InGaZnO₄ of low density (5.24 g/cm³)", "cell": {"name": "cell 4", "atoms": "In24 Ga24 Zn24 O96", "side_Å": 13.5, "film's_density_g/cm³": 5.24}, "atoms": [{"O": "atom 104", "neighbours_(and_how_many_O_each_metal_has)": "Zn at 1.94 Å (4 O), Zn at 2.05 Å (4 O), In at 2.11 Å (4 O), In at 2.41 Å (6 O)", "initial-state_shift_in_r²SCAN_eV": 0.37, "cross-section_in_Mb_at_every_0.5_eV_from_528_eV": {"r²SCAN, whole hole": "0.00 0.00 0.00 0.00 0.00 0.03 0.10 0.20 0.34 0.53 0.73 0.92 1.03 1.00 0.90 0.98 1.15 1.06 0.88 0.74 0.55 0.40 0.37 0.37 0.37 0.34 0.33 0.33 0.32 0.35 0.38 0.38 0.36 0.33 0.33 0.35 0.34 0.34 0.34 0.35 0.38"}, "peaks_in_eV_(and_Mb)": {"r²SCAN, whole hole": "534.1 (1.04), 536.0 (1.15), 543.3 (0.39)", "r²SCAN, half a hole": "536.6 (1.36), 542.9 (0.45)", "LAK, whole hole": "534.1 (0.99), 535.9 (1.11), 543.1 (0.38)"}, "edge_eV": {"r²SCAN, whole hole": 531.7, "r²SCAN, half a hole": 531.41, "LAK, whole hole": 531.64}, "mean_energy_eV": {"r²SCAN, whole hole": 538.11, "r²SCAN, half a hole": 538.28, "LAK, whole hole": 538.04}}, {"O": "atom 79", "neighbours_(and_how_many_O_each_metal_has)": "Ga at 1.81 Å (4 O), Zn at 1.89 Å (3 O), In at 2.08 Å (5 O)", "initial-state_shift_in_r²SCAN_eV": 0.47, "cross-section_in_Mb_at_every_0.5_eV_from_528_eV": {"r²SCAN, whole hole": "0.00 0.00 0.00 0.00 0.00 0.00 0.00 0.02 0.06 0.21 0.59 1.09 1.28 1.11 1.02 0.99 0.85 0.83 0.91 0.89 0.80 0.65 0.52 0.43 0.38 0.35 0.33 0.32 0.32 0.31 0.32 0.32 0.32 0.31 0.28 0.30 0.33 0.33 0.31 0.33 0.35"}, "peaks_in_eV_(and_Mb)": {"r²SCAN, whole hole": "533.9 (1.29), 537.2 (0.92)", "r²SCAN, half a hole": "535.3 (1.11), 537.4 (1.24)", "LAK, whole hole": "533.6 (1.16), 535.2 (1.05), 537.1 (0.90)"}, "edge_eV": {"r²SCAN, whole hole": 532.58, "r²SCAN, half a hole": 532.69, "LAK, whole hole": 532.37}, "mean_energy_eV": {"r²SCAN, whole hole": 538.25, "r²SCAN, half a hole": 538.6, "LAK, whole hole": 538.14}}, {"O": "atom 112", "neighbours_(and_how_many_O_each_metal_has)": "Zn at 2.04 Å (4 O), In at 2.08 Å (5 O), In at 2.14 Å (5 O), In at 2.16 Å (6 O)", "initial-state_shift_in_r²SCAN_eV": -0.18, "cross-section_in_Mb_at_every_0.5_eV_from_528_eV": {"r²SCAN, whole hole": "0.00 0.00 0.00 0.00 0.00 0.02 0.06 0.16 0.35 0.57 0.77 0.98 0.97 0.72 0.54 0.54 0.59 0.63 0.71 0.75 0.76 0.82 0.86 0.87 0.79 0.65 0.56 0.47 0.40 0.35 0.33 0.31 0.28 0.28 0.29 0.30 0.33 0.34 0.34 0.36 0.40"}, "peaks_in_eV_(and_Mb)": {"r²SCAN, whole hole": "533.7 (1.02), 539.4 (0.87)", "r²SCAN, half a hole": "533.6 (1.03), 539.6 (1.00)", "LAK, whole hole": "533.6 (0.98), 539.4 (0.83)"}, "edge_eV": {"r²SCAN, whole hole": 531.76, "r²SCAN, half a hole": 531.54, "LAK, whole hole": 531.68}, "mean_energy_eV": {"r²SCAN, whole hole": 538.54, "r²SCAN, half a hole": 538.75, "LAK, whole hole": 538.53}}, {"O": "atom 102", "neighbours_(and_how_many_O_each_metal_has)": "Ga at 1.83 Å (4 O), Ga at 1.89 Å (4 O), Zn at 1.94 Å (4 O)", "initial-state_shift_in_r²SCAN_eV": -0.17, "cross-section_in_Mb_at_every_0.5_eV_from_528_eV": {"r²SCAN, whole hole": "0.00 0.00 0.00 0.00 0.00 0.00 0.01 0.06 0.13 0.20 0.28 0.41 0.67 0.97 1.09 1.08 1.09 1.12 1.10 0.96 0.84 0.82 0.72 0.64 0.56 0.51 0.47 0.45 0.42 0.38 0.38 0.38 0.36 0.34 0.32 0.32 0.32 0.32 0.32 0.33 0.37"}, "peaks_in_eV_(and_Mb)": {"r²SCAN, whole hole": "536.7 (1.12)", "r²SCAN, half a hole": "536.9 (1.29), 538.3 (1.12)", "LAK, whole hole": "536.2 (1.10)"}, "edge_eV": {"r²SCAN, whole hole": 532.84, "r²SCAN, half a hole": 533.09, "LAK, whole hole": 532.67}, "mean_energy_eV": {"r²SCAN, whole hole": 538.76, "r²SCAN, half a hole": 539.26, "LAK, whole hole": 538.69}}, {"O": "atom 90", "neighbours_(and_how_many_O_each_metal_has)": "Ga at 1.83 Å (4 O), In at 2.09 Å (5 O), In at 2.19 Å (5 O)", "initial-state_shift_in_r²SCAN_eV": 0.01, "cross-section_in_Mb_at_every_0.5_eV_from_528_eV": {"r²SCAN, whole hole": "0.00 0.00 0.00 0.00 0.01 0.06 0.12 0.21 0.42 0.83 1.15 1.00 0.77 0.64 0.63 0.64 0.66 0.76 0.76 0.66 0.56 0.50 0.50 0.52 0.51 0.48 0.47 0.46 0.45 0.46 0.49 0.51 0.48 0.41 0.37 0.38 0.40 0.41 0.41 0.39 0.39"}, "peaks_in_eV_(and_Mb)": {"r²SCAN, whole hole": "533.0 (1.15), 536.7 (0.78), 543.5 (0.51)", "r²SCAN, half a hole": "533.2 (1.06), 536.6 (0.94), 539.4 (0.66), 543.2 (0.62), 546.1 (0.49)", "LAK, whole hole": "533.0 (1.11), 536.6 (0.75), 539.7 (0.49), 543.5 (0.50)"}, "edge_eV": {"r²SCAN, whole hole": 531.64, "r²SCAN, half a hole": 531.57, "LAK, whole hole": 531.58}, "mean_energy_eV": {"r²SCAN, whole hole": 538.58, "r²SCAN, half a hole": 538.77, "LAK, whole hole": 538.58}}, {"O": "atom 147", "neighbours_(and_how_many_O_each_metal_has)": "Ga at 1.82 Å (4 O), In at 2.15 Å (6 O), In at 2.18 Å (5 O)", "initial-state_shift_in_r²SCAN_eV": -0.49, "cross-section_in_Mb_at_every_0.5_eV_from_528_eV": {"r²SCAN, whole hole": "0.00 0.00 0.00 0.00 0.00 0.02 0.05 0.13 0.30 0.55 0.81 1.04 1.08 0.95 0.84 0.73 0.70 0.75 0.78 0.67 0.55 0.55 0.54 0.53 0.53 0.49 0.45 0.40 0.36 0.35 0.36 0.41 0.49 0.52 0.50 0.43 0.37 0.35 0.35 0.34 0.34"}, "peaks_in_eV_(and_Mb)": {"r²SCAN, whole hole": "533.8 (1.09), 536.9 (0.78), 544.5 (0.52)", "r²SCAN, half a hole": "534.0 (1.02), 536.8 (0.99), 544.4 (0.60)", "LAK, whole hole": "533.8 (1.12), 536.8 (0.73), 544.3 (0.52)"}, "edge_eV": {"r²SCAN, whole hole": 531.89, "r²SCAN, half a hole": 531.88, "LAK, whole hole": 531.87}, "mean_energy_eV": {"r²SCAN, whole hole": 538.57, "r²SCAN, half a hole": 538.85, "LAK, whole hole": 538.53}}, {"O": "atom 87", "neighbours_(and_how_many_O_each_metal_has)": "Ga at 1.87 Å (5 O), Zn at 1.96 Å (4 O), In at 2.10 Å (5 O)", "initial-state_shift_in_r²SCAN_eV": -0.46, "cross-section_in_Mb_at_every_0.5_eV_from_528_eV": {"r²SCAN, whole hole": "0.00 0.00 0.00 0.00 0.01 0.04 0.11 0.21 0.32 0.45 0.59 0.78 1.00 1.12 0.97 0.85 0.78 0.64 0.60 0.62 0.68 0.75 0.74 0.63 0.52 0.45 0.36 0.31 0.36 0.43 0.45 0.43 0.41 0.40 0.39 0.39 0.38 0.37 0.37 0.41 0.46"}, "peaks_in_eV_(and_Mb)": {"r²SCAN, whole hole": "534.4 (1.12), 538.7 (0.76), 542.9 (0.45)", "r²SCAN, half a hole": "535.5 (1.13), 538.8 (0.99), 542.6 (0.54)", "LAK, whole hole": "534.3 (1.05), 538.7 (0.75), 543.2 (0.42)"}, "edge_eV": {"r²SCAN, whole hole": 531.7, "r²SCAN, half a hole": 531.64, "LAK, whole hole": 531.62}, "mean_energy_eV": {"r²SCAN, whole hole": 538.61, "r²SCAN, half a hole": 538.89, "LAK, whole hole": 538.58}}, {"O": "atom 125", "neighbours_(and_how_many_O_each_metal_has)": "Ga at 1.87 Å (4 O), Zn at 1.90 Å (4 O), Zn at 1.91 Å (4 O)", "initial-state_shift_in_r²SCAN_eV": -0.01, "cross-section_in_Mb_at_every_0.5_eV_from_528_eV": {"r²SCAN, whole hole": "0.00 0.00 0.00 0.00 0.00 0.01 0.03 0.09 0.20 0.36 0.60 0.83 0.95 1.02 1.00 0.89 0.85 0.93 0.92 0.77 0.67 0.67 0.62 0.54 0.47 0.43 0.44 0.48 0.45 0.42 0.44 0.44 0.43 0.42 0.39 0.34 0.33 0.34 0.36 0.38 0.36"}, "peaks_in_eV_(and_Mb)": {"r²SCAN, whole hole": "534.7 (1.03), 536.7 (0.95), 541.5 (0.48)", "r²SCAN, half a hole": "536.7 (1.16), 538.4 (0.94), 541.1 (0.62), 546.9 (0.44)", "LAK, whole hole": "534.8 (0.91), 536.6 (0.95), 541.3 (0.48), 547.1 (0.37)"}, "edge_eV": {"r²SCAN, whole hole": 532.17, "r²SCAN, half a hole": 532.24, "LAK, whole hole": 531.98}, "mean_energy_eV": {"r²SCAN, whole hole": 538.65, "r²SCAN, half a hole": 539.05, "LAK, whole hole": 538.56}}], "mean_spectrum_of_those_atoms": {"cross-section_in_Mb_at_every_0.5_eV_from_528_eV": {"r²SCAN, whole hole": "0.00 0.00 0.00 0.00 0.00 0.02 0.06 0.13 0.27 0.46 0.69 0.88 0.97 0.94 0.87 0.84 0.83 0.84 0.83 0.76 0.68 0.65 0.61 0.57 0.52 0.46 0.43 0.41 0.39 0.38 0.39 0.40 0.39 0.38 0.36 0.35 0.35 0.35 0.35 0.36 0.38", "r²SCAN, half a hole": "0.00 0.00 0.00 0.00 0.01 0.04 0.09 0.17 0.27 0.41 0.59 0.76 0.87 0.89 0.90 0.93 0.95 1.01 1.04 0.94 0.87 0.86 0.81 0.74 0.68 0.62 0.57 0.52 0.49 0.48 0.48 0.47 0.46 0.44 0.43 0.42 0.40 0.40 0.40 0.41 0.43", "LAK, whole hole": "0.00 0.00 0.00 0.00 0.01 0.03 0.07 0.15 0.29 0.50 0.73 0.89 0.92 0.88 0.84 0.83 0.82 0.82 0.79 0.71 0.64 0.61 0.57 0.53 0.49 0.44 0.41 0.39 0.37 0.37 0.39 0.39 0.38 0.37 0.35 0.35 0.35 0.35 0.35 0.36 0.38"}, "peaks_in_eV_(and_Mb)": {"r²SCAN, whole hole": "534.1 (0.97)", "r²SCAN, half a hole": "536.8 (1.05)", "LAK, whole hole": "533.9 (0.92)"}, "edge_eV": {"r²SCAN, whole hole": 531.95, "r²SCAN, half a hole": 531.89, "LAK, whole hole": 531.87}, "mean_energy_eV": {"r²SCAN, whole hole": 538.51, "r²SCAN, half a hole": 538.81, "LAK, whole hole": 538.46}}, "run_times": ["r²SCAN ground state, with core levels and field gradients, in VASP (168 atoms): 655 s on 16 vCPUs (AMD EPYC).", "r²SCAN single point with a core hole, and its absorption at that density, in VASP, 8 runs (168 atoms): 1,639 to 4,289 s each on 16 vCPUs (AMD EPYC, Intel Xeon).", "r²SCAN single point with half a core hole, and its absorption at that density, in VASP, 8 runs (168 atoms): 1,565 to 3,558 s each on 16 vCPUs (AMD EPYC, Intel Xeon).", "LAK single point with a core hole, and its absorption at that density, in VASP, 8 runs (168 atoms): 1,827 to 3,690 s each on 16 vCPUs (AMD EPYC, Intel Xeon).", "LAK ground state, with core levels and field gradients, in VASP (168 atoms): 850 s on 16 vCPUs (AMD EPYC)."]}